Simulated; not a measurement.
{"material": "NiPdP", "space_group": "P-62m (189)", "method": "Plane-wave PAW DFT in our DFT code, on a perfect, fully ordered crystal, which may really be disordered, or stable only at another pressure or temperature. The main method, r²SCAN, relaxed it at 0 K within its space group, and searched its primitive cell for a lower electronic or magnetic state. Its Fermi surface is in r²SCAN, PBEsol, LAK (the meta-GGA of Lebeda, Aschebrock and Kümmel), HSE06 and r²SCAN with spin–orbit coupling, all from that structure and any moments, with no further search. Spin–orbit coupling is left out unless it's named. The interpolated bands were cut into sheets at a row of energies, for a thermal mean at 295 K, and Chambers's formula was summed over the electrons' semiclassical orbits on them, without magnetic breakdown. Except in any section on phonons, the scattering isn't calculated. Every state is assumed to have either the same mean free path λ or the same relaxation time, whose size then cancels from the weak-field Hall coefficient. In r²SCAN with spin–orbit coupling the sheets are the program's coarser ones, since the run with the usual ones failed. The Hall tensors for assumed scattering in r²SCAN with spin–orbit coupling, at 295 K, and any bands' parts of them, come instead from further runs, in which our own code summed the weak-field limit of Chambers's formula over the sheets' triangles, with no orbits. Those sheets were cut at the usual accuracy, though in r²SCAN with spin–orbit coupling without the program's optional refinement.", "definitions": "The Hall tensor R is that of E = (R B) × J, and is negative for electrons. Its mean is a third of its trace. The Hall density is 1/|eR|, from that mean, and counts the carriers only for a single round pocket. ρλ is the resistivity times an equal path, and its mean is that of the mean conductivity. The Hall mobility is the size of the mean R over the mean resistivity, so in an anisotropic metal it mixes directions. It's left out where the anisotropy is extreme, or puts it above the mobility for every choice of axes. The ballistic conductance is per area of the named plane. x lies along a, y in the plane of a and b, and z at right angles to both.", "tests": "Our tests, as shares of a Hall tensor's largest component (or of 0.5e-10 m³/C, if that is more), for assumed scattering: in the main method, finer meshes and sheets moved about 4,000 metals' tensors at 0 K by a median 0.3%, about one in 100 by over 10%, and the worst by 56%. Our own sum over the triangles stands in for the orbits where the usual sheets failed, where ρλ differs over tenfold between directions, or where the tensors at 0 and 295 K lie very far apart. In PBEsol, VASP with BoltzTraP2 repeated 131 cells of up to 8 atoms within a median 2.5% for equal paths and 5% for equal times, though a tenth were over about 20% off, and the worst 73%. The finer settings moved the mean transverse magnetoresistance at 100 T nm by a median 0.3% of itself and up to 20%, where it's over 0.001%. HSE06's k-mesh is twice as coarse as the others', and neither it nor the phonons' meshes were tested.", "lab_check": "Our Hall coefficients missed their lab check, which was fixed beforehand for equal paths. In 15 nonmagnetic compounds at room temperature, two of them silicides and none an aluminide, the main method's differed from the measured ones by a median 59%, with one sign wrong, and 5 of 14 elements' signs were wrong too. For equal times the compounds' differed by 57%, with no sign wrong. With the phonons' own scattering they differed by 39%, with no sign wrong, in the 14 that gave a value. Most of the measurements are of films or were read off figures, and three doubtful ones were left out. Other studies of three of our worst misses, which we looked for only afterwards, differ from those used by up to tenfold and lie nearer to ours, so these figures may overstate our errors up to twofold.", "series": ["Crystals in P-62m with 3 Ni, 1+2 P and 3 X in the primitive cell: Hall coefficients", "Crystals in P-62m with 3 Ni, 3 Pd and 1+2 X in the primitive cell: Hall coefficients"], "doubts": ["Some of these results are doubtful; see the notes after them."], "with_the_phonons'_scattering": "Its phonons weren't calculated, so its stability is unchecked too.", "Hall_coefficient_at_295_K_for_assumed_scattering_1e-10_m3_C": {"r²SCAN": {"equal_mean_free_paths": {"field along a": 1.11, "field along c": 1.13, "mean": 1.12}, "equal_relaxation_times": {"field along a": 1.78, "field along c": -1.08, "mean": 0.828}}, "PBEsol": {"equal_mean_free_paths": {"field along a": 1.41, "field along c": 1.22, "mean": 1.35}, "equal_relaxation_times": {"field along a": 1.92, "field along c": -0.372, "mean": 1.16}}, "LAK": {"equal_mean_free_paths": {"field along a": 0.77, "field along c": 0.199, "mean": 0.58}, "equal_relaxation_times": {"field along a": 1.94, "field along c": -1.96, "mean": 0.642}}, "HSE06": {"equal_mean_free_paths": {"field along a": 1.5, "field along c": -1.08, "mean": 0.64}, "equal_relaxation_times": {"field along a": 3.01, "field along c": -2.66, "mean": 1.12}}, "r²SCAN with spin–orbit coupling": {"equal_mean_free_paths": {"field along a": 1.16, "field along c": 1.24, "mean": 1.19}, "equal_relaxation_times": {"field along a": 2.06, "field along c": -0.994, "mean": 1.04}}}, "its_mean_for_equal_paths": {"sign": "All 5 methods with a value have it positive, though they share that assumption.", "range_across_methods_1e-10_m3_C": 0.77, "as_percent_of_their_mean_size": 79.0}, "from_that_mean": {"r²SCAN": {"sign": "as of holes", "Hall_density_1e22_per_cm3": 5.58, "Hall_density_per_atom": 0.696, "Hall_mobility_for_each_nm_of_path_cm2_V_s": 0.904}, "PBEsol": {"sign": "as of holes", "Hall_density_1e22_per_cm3": 4.63, "Hall_density_per_atom": 0.577, "Hall_mobility_for_each_nm_of_path_cm2_V_s": 1.12}, "LAK": {"sign": "as of holes", "Hall_density_1e22_per_cm3": 10.8, "Hall_density_per_atom": 1.34, "Hall_mobility_for_each_nm_of_path_cm2_V_s": 0.445}, "HSE06": {"sign": "as of holes", "Hall_density_1e22_per_cm3": 9.75, "Hall_density_per_atom": 1.22, "Hall_mobility_for_each_nm_of_path_cm2_V_s": 0.444}, "r²SCAN with spin–orbit coupling": {"sign": "as of holes", "Hall_density_1e22_per_cm3": 5.27, "Hall_density_per_atom": 0.657, "Hall_mobility_for_each_nm_of_path_cm2_V_s": 0.93}}, "by_band_in_r²SCAN_for_equal_paths": {"about": "The bands near the Fermi level, upwards in energy, but for those with next to no part. Two that a screw axis sticks together on a face of the zone count as one.", "bands": [{"percent_of_the_conductivity": 25.8, "part_of_the_mean_Hall_coefficient_1e-10_m3_C": 2.6}, {"percent_of_the_conductivity": 65.5, "part_of_the_mean_Hall_coefficient_1e-10_m3_C": -0.492}, {"percent_of_the_conductivity": 8.6, "part_of_the_mean_Hall_coefficient_1e-10_m3_C": -0.982}, {"percent_of_the_conductivity": 0.0, "part_of_the_mean_Hall_coefficient_1e-10_m3_C": -0.006}]}, "magnetoresistance": {"about": "The rise of the resistivity in a field, in % and to no finer than 0.001, for equal paths. It depends only on the field times the path. A mean is over fields and currents along x, y and z. These values have no lab check.", "transverse_mean": {"r²SCAN": {"100 T nm": 2.0, "1000 T nm": 51.0}, "PBEsol": {"100 T nm": 2.0, "1000 T nm": 52.0}, "LAK": {"100 T nm": 1.8, "1000 T nm": 47.0}, "HSE06": {"100 T nm": 1.3, "1000 T nm": 35.0}, "r²SCAN with spin–orbit coupling": {"100 T nm": 1.9, "1000 T nm": 50.0}}, "longitudinal_mean": {"r²SCAN": {"100 T nm": 1.0, "1000 T nm": 21.0}, "PBEsol": {"100 T nm": 1.0, "1000 T nm": 19.0}, "LAK": {"100 T nm": 0.91, "1000 T nm": 20.0}, "HSE06": {"100 T nm": 0.69, "1000 T nm": 18.0}, "r²SCAN with spin–orbit coupling": {"100 T nm": 0.99, "1000 T nm": 20.0}}, "in_r²SCAN_at_100_T_nm": {"field along x": {"current along x": 1.0, "current along y": 1.8, "current along z": 2.9}, "field along y": {"current along x": 1.8, "current along y": 0.98, "current along z": 2.9}, "field along z": {"current along x": 1.3, "current along y": 1.3, "current along z": 1.0}}}, "Fermi_surface": {"r²SCAN": {"rho_lambda_1e-16_ohm_m2": {"along a": 12.7, "along c": 11.7, "mean": 12.4}, "mean_speed_1e5_m_s": 3.95, "ballistic_conductance_1e15_S_m2": {"(0001)": 0.644, "(10-10)": 0.59, "(11-20)": 0.609, "(10-11)": 0.615}}, "PBEsol": {"rho_lambda_1e-16_ohm_m2": {"along a": 12.3, "along c": 11.6, "mean": 12.1}, "mean_speed_1e5_m_s": 3.72, "ballistic_conductance_1e15_S_m2": {"(0001)": 0.656, "(10-10)": 0.607, "(11-20)": 0.626, "(10-11)": 0.624}}, "LAK": {"rho_lambda_1e-16_ohm_m2": {"along a": 13.4, "along c": 12.4, "mean": 13.0}, "mean_speed_1e5_m_s": 4.01, "ballistic_conductance_1e15_S_m2": {"(0001)": 0.604, "(10-10)": 0.56, "(11-20)": 0.578, "(10-11)": 0.584}}, "HSE06": {"rho_lambda_1e-16_ohm_m2": {"along a": 14.6, "along c": 14.1, "mean": 14.4}, "mean_speed_1e5_m_s": 5.48, "ballistic_conductance_1e15_S_m2": {"(0001)": 0.522, "(10-10)": 0.509, "(11-20)": 0.525, "(10-11)": 0.527}}, "r²SCAN with spin–orbit coupling": {"rho_lambda_1e-16_ohm_m2": {"along a": 12.9, "along c": 12.5, "mean": 12.7}, "mean_speed_1e5_m_s": 3.91, "ballistic_conductance_1e15_S_m2": {"(0001)": 0.609, "(10-10)": 0.579, "(11-20)": 0.596, "(10-11)": 0.591}}}, "at_0_K": {"Hall_coefficient_1e-10_m3_C": {"r²SCAN": {"equal_mean_free_paths": {"field along a": 1.04, "field along c": 0.993, "mean": 1.02}, "equal_relaxation_times": {"field along a": 1.82, "field along c": -1.06, "mean": 0.858}}}, "largest_change_of_a_component_with_finer_meshes_and_sheets_in_r²SCAN": {"equal_mean_free_paths": {"1e-10_m3_C": 0.005, "percent_of_the_largest_component": 0.5}, "equal_relaxation_times": {"1e-10_m3_C": 0.005, "percent_of_the_largest_component": 0.3}}}, "copper_calculated_likewise": {"Hall_coefficient_at_295_K_1e-10_m3_C": {"with_the_phonons'_scattering": {"r²SCAN": -0.399, "PBEsol": -0.389, "RPBE": -0.477}, "equal_mean_free_paths": {"r²SCAN": -0.357, "PBEsol": -0.358, "LAK": -0.35, "HSE06": -0.375}, "equal_relaxation_times": {"r²SCAN": -0.452, "PBEsol": -0.453, "LAK": -0.444, "HSE06": -0.472}}, "transverse_magnetoresistance_at_100_T_nm_percent": {"r²SCAN": 0.027, "PBEsol": 0.027, "LAK": 0.027, "HSE06": 0.028}}, "structure_in_r²SCAN": {"conventional_cell": {"lengths_A": [5.9791, 5.9791, 3.6268], "angles_deg": [90.0, 90.0, 120.0]}, "primitive_vectors_A": [[5.9791, 0.0, 0.0], [-2.9895, 5.178, 0.0], [0.0, 0.0, 3.6268]], "fractional_sites": [["Ni", 0.2539, 0.0, 0.0], ["Ni", 0.0, 0.2539, 0.0], ["Ni", 0.7461, 0.7461, 0.0], ["Pd", 0.5951, 0.0, 0.5], ["Pd", 0.0, 0.5951, 0.5], ["Pd", 0.4049, 0.4049, 0.5], ["P", 0.0, 0.0, 0.5], ["P", 0.3333, 0.6667, 0.0], ["P", 0.6667, 0.3333, 0.0]]}, "notes_on_the_results": {"doubts": ["In HSE06 the program warned of a possible lower state, with a gap or unpaired spins, though true metals can get that warning too. None was searched for.", "For a field along at least one axis, the Hall coefficient's sign depends on the scattering."]}, "run_times": ["r²SCAN relaxation of the crystal, with a search for lower electronic states, in our DFT code (9 atoms): 129 s on 32 vCPUs (Intel Xeon).", "r²SCAN Fermi sheets at 295 K, with their orbits in a magnetic field, in our DFT code (9 atoms): 395 s on 16 vCPUs (Intel Xeon).", "r²SCAN Fermi sheets at 0 K, with their orbits in a magnetic field, in our DFT code, 2 runs (9 atoms): 38 to 118 s each on 16 vCPUs (Intel Xeon).", "PBEsol Fermi sheets at 295 K, with their orbits in a magnetic field, in our DFT code (9 atoms): 176 s on 16 vCPUs (Intel Xeon).", "LAK Fermi sheets at 295 K, with their orbits in a magnetic field, in our DFT code (9 atoms): 99 s on 16 vCPUs (AMD EPYC 9R45).", "HSE06 Fermi sheets at 295 K, with their orbits in a magnetic field, in our DFT code (9 atoms): 192 s on 16 vCPUs (Intel Xeon).", "r²SCAN with spin–orbit coupling Fermi sheets at 295 K, with their orbits in a magnetic field, in our DFT code, in which at least one calculation stopped for want of memory: 215 s on 16 vCPUs (AMD EPYC 9755).", "r²SCAN with spin–orbit coupling Fermi sheets at 295 K, with their orbits in a magnetic field, in our DFT code (9 atoms): 136 s on 16 vCPUs (AMD EPYC).", "r²SCAN with spin–orbit coupling Fermi sheets at 295 K, for the sum over their triangles, in our DFT code (9 atoms): 105 s on 16 vCPUs (Intel Xeon)."]}